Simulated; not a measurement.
{"material": "amorphous Ge₃₀In₆Se₆₄", "family": "selector and phase-change alloys", "design": {"base": "Se", "second": "Ge", "second_percent": 30, "third": "In", "third_percent": 6, "fourth": null, "fourth_percent": 0}, "nominal_atomic_percent": {"Ge": 30.0, "In": 6.0, "Se": 64.0}, "method": "One cell of this glass, which learned potentials quenched from the melt and DFT then relaxed. One cell's values scatter about the glass's. The melts were cooled under a load, which was chosen to bring six trial glasses near their measured densities. So fast a quench leaves more disorder than a real glass has, and the composition may really crystallise or unmix. VASP then calculated the cells in r²SCAN+rVV10 at one k-point, without spin. A cell counts as relaxed if no force is over 0.15 eV/Å. A learned potential proposes how the ions follow a strain or a field, and directions in which it slides are pinned. That can leave one cell's modulus a fifth too high. The moduli are Voigt's averages, an upper bound. Neighbours are counted within 0.4 Å of the sum of their covalent radii but not across four-membered rings, and their means are over the atoms. The mean bond length averages each kind of bond's median. The formation energy is from the elements' crystals and molecules, whose runs had their own cutoff and k-meshes, with no correction. The electrons' responses are plain r²SCAN's. The spectrum is of independent electrons on a finer mesh, with the empty bands raised by HSE06's shift. Tauc's line is fitted where α is 100,000 to 400,000 per cm. The index is at 1550 nm, from that spectrum alone. The index leaves out the defects' absorption, below the Tauc gap or under 0.25 eV in r²SCAN. A nearly gapless cell's index can be a fifth from the others'.", "check_against_measurements": {"summary": "Against measurements on chalcogenide films and glasses, this method's mean error, and its root-mean-square error in a change, were: density 3% low and 4% (32 cases, and 1 with no value); Young's modulus 14% low and 20% (32 cases); index 7% high and 11% (18 cases); dielectric constant κ 4% high and 24% (8 cases, and 2 with no value); Tauc gap 22% low and 29% (27 cases). Over amorphous materials of all sorts, they were 1% high and 2% for 50 bond lengths, and 1% high and 13% for 53 coordination numbers. Between like materials the Tauc gap did no better than predicting no change. There were too few cases to judge dielectric constant κ. No formation energy or thermal conductivity was compared.", "properties": {"density": {"bar": "met", "least_change_taken_as_resolved": "10%"}, "Young's modulus": {"bar": "missed, with an error in a change of 20%, against a bar of 13% and 44% for predicting no change", "least_change_taken_as_resolved": "22%"}, "refractive index": {"bar": "missed, with an error in a change of 11%, against a bar of 3.5% and 22% for predicting no change", "least_change_taken_as_resolved": "13%"}, "mean bond length": {"bar": "missed, with an error in a change of 2.7% among films, against a bar of 2% and 22% for predicting no change", "least_change_taken_as_resolved": "4%"}, "mean coordination number": {"bar": "missed, with an error in a change of 13% (15% among films), against a bar of 10% and 69% for predicting no change", "least_change_taken_as_resolved": "17%"}}, "failed": {"Tauc gap, between like materials": "an error in a change of 29%, against a bar of 9% and 24% for predicting no change"}}, "atoms_in_the_cell": {"Ge": 30, "In": 6, "Se": 64}, "density_g_per_cm3": 4.29, "youngs_modulus_gpa": 14.613, "mean_coordination": 2.78, "mean_bond_length_angstrom": 2.432, "formation_energy_ev_per_atom": -0.243, "bulk_modulus_gpa": 11.352, "shear_modulus_gpa": 5.684, "failures": [], "structure_from_the_learned_potential": {"cubic_cell_side_angstrom": 14.36, "positions_angstrom": {"Ge": [[8.401, 2.967, 12.04], [11.405, 6.964, 8.75], [5.046, 8.919, 9.031], [13.085, 1.068, 2.564], [8.362, 3.853, 4.762], [1.786, 9.567, 5.111], [5.911, 12.572, 14.068], [1.713, 1.521, 4.504], [8.218, 13.268, 7.579], [13.431, 8.872, 6.145], [9.981, 1.222, 2.738], [7.633, 9.915, 0.612], [7.492, 1.304, 9.647], [2.819, 12.305, 12.499], [14.349, 13.545, 14.199], [9.908, 7.855, 0.78], [10.752, 9.59, 3.814], [8.739, 10.718, 7.722], [11.678, 1.403, 13.182], [9.012, 12.514, 4.083], [1.884, 9.457, 10.621], [3.354, 3.347, 10.696], [5.214, 5.75, 1.68], [10.338, 4.973, 6.763], [8.381, 8.911, 4.042], [2.327, 2.521, 7.854], [14.036, 12.297, 10.866], [4.943, 8.035, 5.602], [13.566, 6.369, 0.537], [2.145, 7.438, 2.391]], "In": [[2.264, 5.927, 12.852], [13.529, 7.93, 11.736], [10.477, 13.143, 10.708], [4.76, 2.742, 3.949], [6.945, 10.779, 11.095], [5.387, 2.225, 13.834]], "Se": [[1.767, 13.309, 10.659], [12.444, 8.01, 4.17], [8.037, 7.379, 2.27], [2.143, 3.575, 5.689], [0.754, 2.245, 2.444], [11.315, 6.933, 11.078], [13.412, 11.716, 13.047], [4.058, 10.218, 5.431], [11.519, 2.318, 1.137], [5.817, 0.139, 1.013], [4.622, 6.968, 7.726], [3.771, 0.411, 4.258], [11.767, 9.123, 7.802], [1.394, 7.131, 10.559], [3.113, 10.307, 8.862], [5.093, 10.638, 0.674], [13.293, 13.184, 1.941], [14.346, 4.81, 13.279], [1.485, 9.644, 2.741], [8.045, 11.83, 13.299], [7.633, 3.657, 9.873], [12.551, 5.226, 7.582], [11.25, 5.858, 0.864], [10.826, 9.969, 1.462], [6.295, 10.866, 8.346], [9.174, 6.386, 8.266], [3.973, 3.596, 1.598], [4.508, 2.849, 8.669], [7.439, 0.777, 11.948], [14.02, 10.067, 9.99], [8.68, 8.233, 13.216], [5.04, 12.847, 11.817], [7.294, 7.881, 5.873], [11.071, 11.659, 4.92], [8.115, 14.247, 5.382], [0.415, 5.859, 2.566], [12.713, 13.57, 9.484], [13.961, 8.56, 14.197], [5.907, 8.391, 11.138], [2.603, 9.98, 12.782], [1.069, 7.583, 6.253], [10.801, 3.157, 11.844], [9.502, 10.784, 10.144], [3.854, 6.523, 3.906], [9.644, 0.511, 8.867], [9.391, 2.798, 6.624], [4.396, 5.23, 11.603], [3.501, 7.284, 0.415], [9.417, 13.458, 1.94], [6.13, 4.403, 5.333], [3.262, 1.754, 12.411], [7.373, 3.959, 13.871], [9.966, 5.585, 4.507], [1.795, 0.2, 7.586], [11.65, 1.321, 4.455], [6.137, 14.325, 8.302], [0.096, 11.023, 5.911], [0.186, 0.354, 5.882], [8.049, 2.58, 2.805], [2.322, 13.336, 0.224], [1.173, 3.558, 9.667], [7.239, 10.981, 3.763], [10.45, 13.821, 13.213], [14.043, 1.262, 13.059]]}}, "structure_relaxed_by_dft": {"cubic_cell_side_angstrom": 14.528, "positions_angstrom": {"Ge": [[8.495, 2.912, 12.218], [11.536, 7.058, 8.861], [5.236, 9.013, 9.145], [13.283, 1.054, 2.565], [8.516, 3.961, 4.773], [1.961, 9.46, 5.205], [5.963, 12.742, 14.248], [1.805, 1.466, 4.557], [8.364, 13.458, 7.665], [13.626, 8.911, 6.19], [10.152, 1.288, 2.759], [7.601, 10.081, 0.691], [7.626, 1.295, 9.777], [2.857, 12.408, 12.63], [14.491, 13.707, 14.311], [9.816, 7.966, 0.871], [10.893, 9.76, 3.819], [8.862, 10.853, 7.886], [11.811, 1.43, 13.364], [9.192, 12.743, 4.134], [1.986, 9.544, 10.712], [3.451, 3.405, 10.81], [4.964, 5.937, 1.82], [10.462, 5.041, 6.86], [8.551, 9.168, 4.209], [2.45, 2.56, 7.927], [14.234, 12.416, 10.965], [5.426, 7.87, 5.588], [13.441, 6.457, 0.407], [1.864, 7.271, 2.363]], "In": [[2.109, 5.912, 12.988], [13.685, 8.081, 11.829], [10.637, 13.346, 10.87], [4.674, 3.0, 4.016], [7.091, 10.944, 11.268], [5.385, 2.292, 14.045]], "Se": [[1.806, 13.436, 10.798], [12.569, 8.156, 4.197], [7.997, 7.609, 2.489], [2.216, 3.578, 5.716], [0.843, 2.133, 2.461], [11.406, 7.172, 11.182], [13.559, 11.869, 13.149], [4.164, 10.122, 5.607], [11.727, 2.363, 1.164], [5.826, 0.152, 1.001], [5.122, 7.032, 7.942], [3.941, 0.532, 4.328], [11.955, 9.196, 7.867], [1.386, 7.223, 10.689], [3.171, 10.241, 8.854], [5.098, 10.83, 0.71], [13.412, 13.339, 1.888], [14.201, 4.99, 13.189], [1.446, 9.527, 2.851], [8.125, 11.971, 13.524], [7.7, 3.642, 10.054], [12.69, 5.328, 7.659], [11.117, 5.953, 0.741], [10.898, 10.035, 1.439], [6.429, 11.059, 8.55], [9.33, 6.332, 8.485], [3.987, 3.612, 1.529], [4.625, 2.933, 8.765], [7.568, 0.704, 12.066], [14.282, 10.194, 10.052], [8.526, 8.315, 13.5], [5.093, 12.989, 12.003], [7.803, 8.434, 6.266], [11.264, 11.849, 4.904], [8.304, 14.46, 5.47], [0.047, 5.768, 2.372], [12.896, 13.739, 9.637], [14.0, 8.648, 14.341], [5.973, 8.61, 11.346], [2.591, 10.087, 12.92], [1.014, 7.504, 6.279], [10.908, 3.158, 12.011], [9.672, 10.969, 10.375], [3.458, 6.358, 3.834], [9.792, 0.539, 8.996], [9.483, 2.872, 6.664], [4.351, 5.293, 11.844], [3.224, 7.329, 0.378], [9.541, 13.698, 1.979], [6.286, 4.723, 5.096], [3.375, 1.74, 12.459], [7.468, 3.935, 14.02], [10.131, 5.692, 4.592], [1.972, 0.207, 7.663], [11.844, 1.337, 4.459], [6.281, 0.068, 8.332], [0.248, 10.981, 5.993], [0.339, 0.288, 5.996], [8.218, 2.619, 2.853], [2.296, 13.468, 0.167], [1.265, 3.542, 9.757], [7.415, 11.247, 3.788], [10.607, 14.0, 13.406], [14.187, 1.301, 13.244]]}}, "run_times": ["melt and quench on a learned NEP in LAMMPS, and an anneal on PET-MAD-S 1.6, 6 runs (100 atoms): 1,178 to 1,705 s each on 4 vCPUs (AMD EPYC).", "r²SCAN+rVV10 relaxation in VASP, 6 runs (100 atoms): 537 to 2,840 s each on 16 vCPUs (AMD EPYC).", "r²SCAN response to a field in VASP, 4 runs (100 atoms): 1,456 to 2,818 s each on 16 vCPUs (AMD EPYC).", "r²SCAN+rVV10 force constants in VASP, 4 runs (100 atoms): 499 to 1,047 s each on 16 vCPUs (AMD EPYC).", "r²SCAN+rVV10 elastic constants in VASP, 6 runs (100 atoms): 752 to 1,361 s each on 16 vCPUs (AMD EPYC).", "HSE06 levels in VASP, 4 runs (100 atoms): 189 to 285 s each on 16 vCPUs (AMD EPYC, Intel Xeon).", "r²SCAN optical spectrum in VASP, 4 runs (100 atoms): 496 to 849 s each on 16 vCPUs (AMD EPYC)."]}